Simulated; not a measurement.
{"material": "amorphous SiO₂/largely crystalline HfO₂ with an oxide layer of 75% Mg and 25% Li", "family": "dipole layers between amorphous silica and largely crystalline hafnia", "design": {"dopant": "Mg", "codopant": "Li", "share": 25}, "added_cations_1e14_per_cm2": {"Li": 1.81, "Mg": 5.44}, "method": "Learned potentials made this structure. NEP89 quenched the two films, and PET-MAD relaxed them, and then, with every mass set to 25 u, melted the middle of the stack at 5000 K, held it at 3200 K for 4.5 ps, cooled it to 1400 K in 9 ps and then to 100 K, and relaxed it. r²SCAN at 500 eV (PAW, Γ point, dipole correction) then relaxed it for up to 12 steps, towards 0.12 eV/Å. Atoms tagged 0 stayed where the potentials put them, and those tagged 2 moved as one body. The undoped stacks' and crystalline oxides' values were calculated beforehand in the DFT code, with the same PAW files. A threshold shift is the vacuum step of a blank, which is the same stack with a layer of HfO₂, less this stack's.", "check_against_measurements": "This method missed its check: for six elements, differences between mean shifts were 0.32 V off, where 0.25 was allowed and predicting no change gives 0.44. That supports a large change's direction, and not its size. The other quantities are unchecked. No measured shift was compared for Li.", "limits": "There is no silicon channel, gate metal or fixed charge, and the layer was put at the interface by hand. The potentials have no explicit long-range electrostatics. PET-MAD's energies favour large dipoles more than r²SCAN's do, so it probably exaggerates differences between layers. The slab's free faces can set its gap. The melt's height is fixed by an assumed volume for each oxide, which the added thickness mostly repeats.", "note": "This is one small glass. Its step scatters from glass to glass by 0.6 to 1.2 V, depending on the layer, so only the mean of many is a prediction. A state's shares are as the DFT code divides it among the atoms, and another division would give other shares.", "zero_of_the_shifts": "The blank only adds HfO₂ to HfO₂, which should shift nothing, yet its vacuum step lies 0.26 ± 0.05 V from that of the stack with no layer, for an unknown cause. So the zero of these shifts is unsure by about that much, and those from the blank were mostly more negative than the measured ones.", "threshold_shift_of_all_cells_V": {"mean": -0.521, "standard_error": 0.086, "cells": 126, "mean_from_the_stack_with_no_layer": -0.262}, "r2SCAN": {"vacuum_step_hafnia_less_silica_eV": -0.448, "slab_gap_eV": 4.142, "highest_filled_state_shares": {"O": 0.95, "Si": 0.0, "Hf": 0.05, "Mg": 0.0, "Li": 0.0}, "lowest_empty_state_shares": {"O": 0.44, "Si": 0.01, "Hf": 0.54, "Mg": 0.02, "Li": 0.0}, "threshold_shift_V": -1.212, "largest_force_left_eV_per_angstrom": 0.078, "dopants": {"Li": {"effective_coordination_number": 3.77, "oxygen_bond_angstrom": 2.076, "share_of_its_oxygens_on_Si": 1.0, "share_of_its_oxygens_on_Hf": 0.11}, "Mg": {"effective_coordination_number": 3.97, "oxygen_bond_angstrom": 2.026, "share_of_its_oxygens_on_Si": 0.43, "share_of_its_oxygens_on_Hf": 0.57}}, "Si_O_Si_bridges": 40, "oxygens_on_one_Si": 16, "O_O_bonds": 0}, "structure_from_the_learned_potentials": {"cell_angstrom": [10.5, 10.5, 28.0], "elements": "O O O O O O Si O O O O Si O Si O O O O O O Si Si O O O Si O O Si Si O O Si O O O Si Si O O O Si O Si O Si O O O O O Si Si Si O O Si Si O Si O Si O Si O O O Si O O O Si O Hf Hf O O Hf O Hf Hf O O Hf O O Hf O O O O O Hf Hf Hf O O O O O O Hf O Hf O O O Hf O Hf O Hf Hf Hf O O Hf O O O O O O Hf O O O O O O O O Hf O O O Hf Hf O O Hf Hf O O Mg O Mg Mg Mg O O Mg O Mg O O O Li Li", "tags": "011100101001001010101011100101000010110010110100011001110010010011011101122211221122222221111111222122221222111221111121211112221121122121222111111111111111111", "positions_angstrom": [[5.513, 0.102, 5.586], [10.062, 0.677, 10.072], [2.246, 5.557, 13.512], [6.419, 7.164, 10.28], [1.048, 9.253, 6.35], [4.401, 6.578, 8.474], [4.328, 3.78, 9.693], [0.268, 1.223, 5.545], [7.154, 10.156, 16.572], [9.171, 1.807, 7.531], [7.974, 6.078, 5.417], [4.68, 2.59, 12.262], [6.774, 4.021, 6.395], [9.333, 6.546, 8.158], [7.989, 1.788, 12.606], [2.059, 8.61, 8.663], [0.399, 0.268, 12.585], [5.366, 3.629, 8.477], [9.159, 6.754, 9.766], [2.837, 3.448, 9.036], [5.165, 7.659, 9.397], [8.251, 4.642, 6.195], [4.524, 4.979, 10.691], [7.762, 5.584, 11.751], [4.752, 6.16, 13.343], [6.03, 10.327, 8.6], [4.247, 4.987, 6.432], [6.293, 0.159, 10.123], [10.263, 1.562, 8.683], [2.344, 8.516, 10.289], [8.074, 7.434, 7.604], [4.642, 2.486, 6.178], [9.298, 1.867, 5.911], [9.106, 3.44, 5.473], [3.898, 9.152, 13.22], [2.879, 0.58, 6.085], [7.324, 2.835, 13.584], [1.998, 4.114, 12.734], [4.71, 0.629, 8.059], [7.489, 8.835, 5.49], [4.56, 2.437, 10.655], [4.408, 0.924, 6.469], [1.683, 7.609, 11.417], [5.082, 10.198, 13.514], [7.22, 0.104, 7.546], [3.654, 5.87, 14.452], [5.75, 8.758, 8.363], [9.016, 5.047, 7.584], [2.831, 7.26, 6.529], [1.705, 1.972, 10.973], [2.116, 10.097, 10.657], [1.318, 0.357, 6.465], [1.547, 7.996, 7.256], [1.563, 3.299, 10.042], [3.366, 3.238, 12.93], [1.584, 4.459, 11.19], [7.268, 7.373, 6.17], [4.265, 6.544, 6.852], [8.955, 9.266, 14.124], [5.257, 3.793, 6.864], [1.049, 0.831, 8.002], [7.761, 8.474, 13.442], [5.643, 7.14, 6.21], [7.098, 10.354, 5.934], [5.97, 3.452, 12.755], [4.01, 8.287, 10.4], [0.276, 7.023, 7.538], [0.893, 0.58, 11.116], [7.299, 7.248, 14.352], [0.214, 3.067, 9.184], [8.124, 0.929, 5.273], [7.948, 6.866, 10.88], [10.195, 1.325, 18.137], [0.459, 1.884, 22.296], [0.46, 7.139, 22.295], [5.712, 3.037, 22.718], [5.717, 4.119, 19.023], [7.624, 3.858, 18.186], [9.213, 8.288, 22.719], [9.21, 9.724, 21.191], [0.653, 3.134, 18.444], [2.175, 1.614, 18.134], [2.204, 8.286, 22.721], [7.459, 7.14, 22.3], [7.459, 0.634, 20.71], [3.959, 0.634, 20.708], [2.21, 4.473, 21.198], [5.71, 8.288, 22.727], [9.21, 5.846, 22.668], [8.903, 6.904, 17.19], [5.513, 9.566, 19.041], [10.024, 6.126, 14.765], [5.959, 1.209, 16.4], [2.956, 9.153, 15.064], [8.615, 0.092, 17.772], [4.762, 0.038, 15.074], [7.463, 3.361, 20.903], [3.96, 5.886, 20.713], [0.463, 5.877, 20.715], [4.481, 2.472, 17.188], [0.461, 3.351, 20.906], [3.959, 7.136, 22.299], [5.707, 0.596, 22.665], [2.208, 9.721, 21.19], [8.894, 4.161, 16.609], [0.459, 8.601, 20.896], [2.212, 5.844, 22.669], [5.711, 4.477, 21.194], [3.284, 7.226, 15.238], [4.675, 4.891, 17.423], [3.214, 9.436, 17.014], [5.709, 9.725, 21.196], [9.213, 4.475, 21.197], [10.442, 0.031, 14.516], [0.895, 7.704, 17.737], [7.399, 1.935, 17.802], [1.333, 10.378, 17.658], [6.552, 5.058, 16.766], [2.208, 3.033, 22.726], [1.8, 0.505, 15.565], [3.96, 3.359, 20.909], [9.224, 9.147, 19.046], [2.224, 9.476, 19.197], [8.152, 5.846, 15.541], [8.242, 8.193, 11.869], [9.208, 0.594, 22.663], [3.96, 8.608, 20.91], [0.459, 0.627, 20.712], [8.204, 4.101, 14.13], [9.416, 4.313, 19.075], [7.458, 5.887, 20.715], [4.35, 6.702, 17.951], [9.976, 7.268, 18.849], [9.21, 3.036, 22.723], [5.708, 5.846, 22.668], [1.062, 3.47, 16.506], [7.46, 1.89, 22.292], [3.981, 8.508, 18.657], [7.459, 8.608, 20.909], [2.208, 0.592, 22.662], [3.958, 1.886, 22.294], [10.1, 3.555, 15.064], [2.328, 4.041, 19.052], [1.077, 8.607, 14.507], [2.682, 2.328, 16.251], [9.597, 1.693, 15.113], [10.426, 7.747, 15.975], [7.525, 0.294, 11.569], [5.883, 5.335, 12.024], [3.836, 4.68, 15.55], [4.879, 1.027, 12.627], [0.876, 7.06, 13.203], [6.592, 2.178, 14.891], [3.754, 2.284, 19.137], [6.559, 9.614, 13.112], [0.833, 3.38, 13.516], [10.098, 9.774, 16.552], [3.868, 7.49, 12.232], [4.1, 0.608, 10.308]]}, "structure_after_r2SCAN": {"cell_angstrom": [10.5, 10.5, 28.0], "elements": "O O O O O O Si O O O O Si O Si O O O O O O Si Si O O O Si O O Si Si O O Si O O O Si Si O O O Si O Si O Si O O O O O Si Si Si O O Si Si O Si O Si O Si O O O Si O O O Si O Hf Hf O O Hf O Hf Hf O O Hf O O Hf O O O O O Hf Hf Hf O O O O O O Hf O Hf O O O Hf O Hf O Hf Hf Hf O O Hf O O O O O O Hf O O O O O O O O Hf O O O Hf Hf O O Hf Hf O O Mg O Mg Mg Mg O O Mg O Mg O O O Li Li", "tags": "011100101001001010101011100101000010110010110100011001110010010011011101122211221122222221111111222122221222111221111121211112221121122121222111111111111111111", "positions_angstrom": [[5.513, 0.102, 5.586], [10.06, 0.644, 10.048], [2.255, 5.478, 13.482], [6.43, 7.136, 10.253], [1.048, 9.253, 6.35], [4.401, 6.578, 8.474], [4.326, 3.753, 9.692], [0.268, 1.223, 5.545], [7.265, 10.024, 16.434], [9.171, 1.807, 7.531], [7.974, 6.078, 5.417], [4.679, 2.494, 12.217], [6.774, 4.021, 6.395], [9.333, 6.546, 8.158], [8.049, 1.714, 12.5], [2.059, 8.61, 8.663], [0.394, 0.213, 12.539], [5.366, 3.629, 8.477], [9.174, 6.738, 9.754], [2.837, 3.448, 9.036], [5.176, 7.653, 9.393], [8.251, 4.642, 6.195], [4.534, 4.944, 10.696], [7.77, 5.482, 11.661], [4.77, 6.024, 13.336], [6.03, 10.327, 8.6], [4.247, 4.987, 6.432], [6.301, 0.142, 10.12], [10.263, 1.562, 8.683], [2.362, 8.494, 10.281], [8.074, 7.434, 7.604], [4.642, 2.486, 6.178], [9.298, 1.867, 5.911], [9.106, 3.44, 5.473], [3.939, 9.01, 13.122], [2.879, 0.58, 6.085], [7.355, 2.726, 13.49], [2.015, 4.042, 12.701], [4.71, 0.629, 8.059], [7.489, 8.835, 5.49], [4.547, 2.387, 10.609], [4.408, 0.924, 6.469], [1.704, 7.549, 11.376], [5.094, 10.088, 13.413], [7.22, 0.104, 7.546], [3.657, 5.762, 14.436], [5.75, 8.758, 8.363], [9.016, 5.047, 7.584], [2.831, 7.26, 6.529], [1.698, 1.94, 10.929], [2.134, 10.071, 10.653], [1.318, 0.357, 6.465], [1.547, 7.996, 7.256], [1.559, 3.282, 10.024], [3.374, 3.153, 12.894], [1.596, 4.434, 11.17], [7.268, 7.373, 6.17], [4.265, 6.544, 6.852], [8.965, 9.194, 14.05], [5.257, 3.793, 6.864], [1.049, 0.831, 8.002], [7.765, 8.403, 13.392], [5.643, 7.14, 6.21], [7.098, 10.354, 5.934], [5.987, 3.335, 12.685], [4.024, 8.274, 10.388], [0.276, 7.023, 7.538], [0.896, 0.547, 11.085], [7.283, 7.168, 14.273], [0.205, 3.066, 9.173], [8.124, 0.929, 5.273], [7.948, 6.802, 10.85], [10.258, 1.183, 18.03], [0.597, 1.652, 22.139], [0.598, 6.907, 22.137], [5.85, 2.805, 22.561], [5.799, 3.919, 18.908], [7.693, 3.719, 18.072], [9.351, 8.056, 22.562], [9.348, 9.492, 21.034], [0.762, 2.958, 18.345], [2.252, 1.433, 18.05], [2.342, 8.054, 22.564], [7.597, 6.908, 22.142], [7.597, 0.402, 20.553], [4.097, 0.402, 20.551], [2.348, 4.241, 21.041], [5.848, 8.056, 22.57], [9.348, 5.614, 22.511], [8.901, 6.767, 17.102], [5.656, 9.396, 18.872], [10.008, 6.022, 14.657], [6.035, 1.054, 16.285], [2.978, 9.037, 14.953], [8.66, -0.046, 17.706], [4.802, -0.088, 14.977], [7.601, 3.129, 20.746], [4.098, 5.654, 20.556], [0.601, 5.645, 20.558], [4.544, 2.28, 17.064], [0.599, 3.119, 20.748], [4.097, 6.904, 22.142], [5.845, 0.364, 22.508], [2.346, 9.489, 21.032], [8.925, 4.087, 16.504], [0.597, 8.369, 20.739], [2.35, 5.612, 22.512], [5.849, 4.245, 21.036], [3.302, 7.129, 15.197], [4.682, 4.718, 17.38], [3.286, 9.324, 16.89], [5.847, 9.493, 21.038], [9.351, 4.243, 21.04], [10.459, -0.064, 14.472], [0.945, 7.454, 17.593], [7.459, 1.8, 17.681], [1.385, 10.222, 17.577], [6.557, 4.895, 16.665], [2.346, 2.801, 22.569], [1.825, 0.378, 15.472], [4.098, 3.127, 20.751], [9.363, 8.975, 18.91], [2.31, 9.251, 19.045], [8.122, 5.746, 15.471], [8.262, 8.11, 11.831], [9.346, 0.362, 22.506], [4.098, 8.376, 20.753], [0.597, 0.395, 20.554], [8.202, 3.998, 14.05], [9.533, 4.125, 18.926], [7.596, 5.655, 20.558], [4.438, 6.552, 17.833], [10.049, 7.062, 18.728], [9.348, 2.804, 22.566], [5.846, 5.614, 22.51], [1.097, 3.311, 16.406], [7.598, 1.658, 22.135], [4.1, 8.37, 18.485], [7.597, 8.376, 20.751], [2.346, 0.36, 22.504], [4.096, 1.654, 22.137], [10.118, 3.46, 14.993], [2.499, 3.864, 18.877], [1.093, 8.494, 14.417], [2.732, 2.167, 16.135], [9.613, 1.6, 15.052], [10.442, 7.609, 15.873], [7.614, 0.201, 11.498], [5.913, 5.233, 12.027], [3.816, 4.557, 15.519], [4.828, 0.922, 12.549], [0.843, 6.96, 13.136], [6.631, 2.023, 14.767], [3.874, 2.06, 19.001], [6.589, 9.557, 13.024], [0.835, 3.289, 13.432], [10.146, 9.634, 16.467], [3.824, 7.305, 12.171], [4.069, 0.556, 10.3]]}, "run_times": ["melt and quench of 2 cells with the learned potential PET-MAD, 64 runs (159 atoms): 2,486 to 4,878 s each on 4 vCPUs (AMD EPYC, Intel Xeon).", "r²SCAN relaxation, 127 runs (159 atoms): 87 to 1,360 s each on 16 vCPUs (AMD EPYC, Intel Xeon).", "HSE06 single point, 4 runs (159 atoms): 569 to 758 s each on 16 vCPUs (Intel Xeon)."]}